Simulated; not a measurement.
{"formula": "Mg2GaSbN4", "space_group": "Pmn2_1", "property": "point defect", "of": {"defect": "Ga on Mg's site"}, "method": {"name": "HSE06 supercell at one k-point, with the atoms held where r²SCAN left them after a search in PBEsol, and corrected for its size", "program": "VASP 6.6.1, with our DFT code for the band gap and the permittivities, and pydefect 0.10.1 for the correction"}, "notes": ["Charges from +1 to −1 were calculated, in a supercell of 64 atoms whose images lie 10.3 Å apart. There, at one mean-value k-point, away from Γ, VASP relaxed ten defect structures with PBEsol, and then, with r²SCAN, the best at each charge that the defect held. A relaxation stops, often at its first step in the second functional, once it is predicted to gain under 4 meV more in the first or 8 meV in the second, and that gain is counted. One that runs out of steps may have up to 50 meV left. The size correction (after Kumagai and Oba) uses a static permittivity of 7.9 to 9.8 by axis.", "Only the nearest neighbours are listed, so longer bonds may be left out.", "The remaining notes are on the crystal's structure and ground state.", "The gap in r²SCAN is typically 20 to 30% too narrow, by our tests."], "caution": "Some of these results are doubtful; see the notes after them.", "values": {"host_band_gap_eV": 2.64, "stable_charges": [1, 0], "transition_levels": [{"charges": "+1/0", "above_valence_band_eV": 2.61, "below_conduction_band_eV": 0.03, "kind": "shallow donor"}]}, "structure": {"cell": {"a": 6.55, "b": 5.872, "c": 5.34}, "sites": [["Mg", "4b", 0.2497, 0.1658, 0], ["Ga", "2a", 0, 0.3377, 0.4949], ["Sb", "2a", 0, 0.6579, 0.9945], ["N", "2a", 0, 0.3436, 0.1298], ["N", "2a", 0, 0.6499, 0.6212], ["N", "4b", 0.2482, 0.1757, 0.6063]], "relaxed_in": "r²SCAN", "starting_structure": "a calculated one from the Alexandria database"}, "ground_state": {"method": "r²SCAN", "program": "our DFT code", "energy_above_hull_meV_per_atom": 0, "magnetic_order": "none"}, "notes_on_the_results": {"notes": ["VASP then ran HSE06 on two of the defect's structures and on the perfect cell, with the atoms held. Those are the states that were stable in r²SCAN or might become so, and the hybrid hasn't tested any other charge. The valence-band top is the perfect cell's highest level, moved by r²SCAN's step from its k-point to the true top, and the gap of 2.6 eV is HSE06's by our DFT code. These values leave out spin–orbit coupling, which hardly changes the ground state's gap.", "As the Fermi level rises through the gap, the defect's charge goes from +1 to 0. (+1/0) is shallow: no deeper state of its electron was found, and a hydrogen-like model with a calculated band mass of 0.2 free-electron masses binds it by roughly 0.034 eV. No negative state was found to be stable in the gap.", "Counting from the valence-band top, the study from r²SCAN's energies, in the same gap, has (+1/0) shallow, about 0.034 eV from the conduction-band bottom by a hydrogen-like model.", "At a charge of +1, it has 4 N at 1.97 to 1.99 Å, where Mg had 4 N at 2.06 to 2.10 Å.", "In HSE06 some of the charge is in a band at a charge of 0, so that state is left out.", "At a charge of −1 the extra electrons spread widely from each of the search's usual starting structures that settled in PBEsol, whose conduction band lies too low. So four distorted starting structures were relaxed again at a k-point where that band lies 0.68 eV higher. None gave a settled structure with those electrons localised in the gap. A DX centre isn't ruled out.", "These further numbers aren't settled. A state at a charge of 0 isn't counted, since some of the charge is in a band. If it is counted, then by HSE06's own states, at +1 and 0, (+1/0) lies 0.49 eV inside the conduction band. The energy of so spread an electron depends on the cell. At its one k-point, the perfect crystal's lowest empty level lies 0.88 eV above the conduction-band bottom, and the electron gains up to 0.16 eV by exchange with itself.", "A shallow level's depth isn't the hybrid's own, since the model takes its mass and permittivity from the study in r²SCAN. HSE06 often makes so wide a gap too narrow, by a few tenths of an eV or, in the widest, by over 2 eV, so levels may lie further from one edge or both than is given, and one just inside the true gap may be missed."], "on_the_method": {"known_error": "This sort of defect wasn't checked systematically, but donors' levels deeper than 0.1 eV were 0.3 eV from measured ones on average, and anion vacancies' 0.5 eV."}}, "run_times": {"this_property": ["Our DFT code, r²SCAN single point (16 atoms, 48 k-points): 5 s on 4 vCPUs (AMD EPYC 9R45).", "Our DFT code, HSE06 single point with band energies (16 atoms, 54 k-points, bands at 2 k-points): 60 s on 16 vCPUs (AMD EPYC).", "Our DFT code, r²SCAN single point with band energies (16 atoms, 108 k-points, bands at 4 k-points): 16 s on 4 vCPUs (AMD EPYC).", "Our DFT code, r²SCAN DFPT Γ-point phonons, permittivity and Born charges with their ground state (16 atoms, 72 k-points, 336-point k-mesh for the density and further k-points of its own for the field's response): 1.8 min on 16 vCPUs (AMD EPYC).", "pydefect, finite-size charge corrections, 10 runs: 2 s each on 4 vCPUs (Intel Xeon), summing to 20 s.", "Its runs, timed or not, include those on the perfect crystal, and the semilocal search for the defect's structures."]}}